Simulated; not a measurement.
{"formula": "ScSe", "space_group": "P6_3/mmc", "property": "Bader charges", "method": {"name": "r²SCAN, with Bader's analysis of the density", "program": "our DFT code", "known_error": "In our tests on over 100 crystals, our DFT code's and VASP's mean charges of an element differed by 0.01 e in the median, and by about 0.3 e at most, in perchlorates, where our DFT code's match a calculation with all the electrons."}, "notes": ["A Bader charge is not an oxidation state: in a salt it's usually smaller, and in an alloy it also counts how the atoms share the space.", "Our own script averages the atoms' charges, and gives any maximum of the density on a bond between two like atoms of a non-metal or metalloid to those atoms.", "Electrons between the atoms, as in an electride, count as an atom's unless the density has a maximum there."], "caution": "The crystal's structure or ground state is in some doubt; see the notes after the results.", "values": {"mean_charges_e": {"Sc": 1.52, "Se": -1.52}, "mean_basin_volumes_Å3": {"Sc": 12.7, "Se": 28.7}}, "structure": {"cell": {"a": 3.718, "c": 6.914}, "sites": [["Sc", "2c", "1/3", "2/3", 0.25], ["Se", "2a", 0, 0, 0]], "relaxed_in": "r²SCAN", "starting_structure": "a calculated one from the Alexandria database"}, "ground_state": {"method": "r²SCAN", "program": "our DFT code", "energy_above_hull_meV_per_atom": 103, "magnetic_order": "antiferromagnetic"}, "notes_on_the_results": {"notes": ["The remaining notes are on the crystal's structure and ground state.", "The crystal lies 103 meV per atom above another structure of this formula, one built by analogy with a form of ScTe, in space group P6_3/mmc too but with its atoms arranged differently.", "Another structure of this formula, a measured one (COD 1537916) in space group Fm-3m, lies 70 meV per atom below the crystal.", "Only some starts reach its moments, and DFT often gives such a metal moments that the real one lacks, so this one's may not be real."]}, "run_times": {"this_property": ["Our DFT code, r²SCAN single point with Bader charges (4 atoms, 3,240 k-points, spin-polarised): 61 s on 4 vCPUs (AMD EPYC)."]}}